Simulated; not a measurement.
{"formula": "LaY2Se3", "space_group": "Immm", "property": "relaxed structure and formation energy", "method": {"name": "r²SCAN+rVV10", "program": "dft"}, "notes": ["A learned potential took the relaxation's first steps, and DFT finished it. No distortion of lower symmetry was looked for, except any that an order of spins or orbitals brings, so the crystal may be unstable against one.", "The hull is built from a list of measured and predicted phases of these elements, in the same method. Most of those were relaxed by a learned potential and then loosely by DFT, which in a few left the potential's cell as it was.", "In our tests the cohesive energies of 22 transition metals missed by 0.4 eV per atom on average, and a compound carries its elements' errors in proportion.", "The states at the Fermi level are averaged over about 0.1 eV.", "A label such as Se1 counts that element's sites, in the structure's order.", "The formation energy is relative to double hcp La, hcp Y (ferromagnetic in r²SCAN+rVV10, unlike the real metal; the moments lower that metal by about 40 meV per Y atom) and trigonal Se."], "values": {"formation_energy_eV_per_atom": -2.106, "energy_above_hull_meV_per_atom": 18, "cohesive_energy_eV_per_atom": 5.61, "band_gap_eV": 0.0, "states_at_fermi_level_per_eV_per_atom": 0.52, "unenhanced_sommerfeld_coefficient_mJ_per_K2_per_mol_of_atoms": 1.23, "density_g_per_cm3": 6.1, "volume_Å3_per_atom": 25.11, "magnetic_order": "none", "dimensions_of_bonding": 3, "is_polar": false, "nearest_neighbours_Å": {"Y–Se": 2.87, "La–Se": 2.93}, "neighbours": {"La": "6 Se (2 at 2.93 and 4 at 3.03 Å) [LaSe₆ octahedron, angles 85 to 95°]", "Y": "6 Se (2 at 2.87, 2 at 2.88 and 2 at 2.94 Å) [YSe₆ octahedron]", "Se1": "4 Y at 2.88 Å and 2 La at 2.93 Å", "Se2": "4 Y (2 at 2.87 and 2 at 2.94 Å) and 2 La at 3.03 Å"}, "lowest_mixture_of_other_formulas": [{"formula": "LaYSe2", "space_group": "R-3m", "share_of_atoms": 0.667, "formation_energy_eV_per_atom": -2.164, "structure_is_by_analogy": true}, {"formula": "YSe", "space_group": "Fm-3m", "share_of_atoms": 0.333, "formation_energy_eV_per_atom": -2.041, "structure_is_from": "the Materials Project"}], "energy_above_that_mixture_meV_per_atom": 17}, "structure": {"cell": {"a": 4.111, "b": 5.87, "c": 12.487}, "sites": [["La", "2a", 0, 0, 0], ["Y", "4i", 0, 0, 0.3387], ["Se", "2d", 0.5, 0, 0.5], ["Se", "4j", 0.5, 0, 0.1782]], "relaxed_in": "r²SCAN+rVV10", "before_relaxation": {"source": "a calculated one from the Alexandria database", "space_group": "Immm", "cell": {"a": 4.142, "b": 5.906, "c": 12.532}, "sites": [["La", "2a", 0, 0, 0], ["Y", "4i", 0, 0, 0.3384], ["Se", "2d", 0.5, 0, 0.5], ["Se", "4j", 0.5, 0, 0.1773]]}}, "notes_on_the_results": {"notes": ["Through its 6 Se, La shares edges with 2 La and 10 Y, and corners with 2 La (La–Se–La 180°) and 4 Y. Through its 6 Se, Y shares edges with 5 La and 7 Y, and corners with 2 La and 4 Y (Y–Se–Y 172 to 180°).", "The crystal lies 18 meV per atom above another structure of this formula, one from OQMD in space group P-3m1. That structure has a formation energy of −2.124 eV per atom and 25.1 Å³ per atom, and is listed with 6 atoms in its primitive cell. On its own mesh of k-points, that structure's gap is zero in r²SCAN+rVV10.", "No lower state came from starting with parallel spins."], "on_the_method": {"known_error": "On compounds with a large volume per atom in our tests, it missed measured formation enthalpies by 0.06 eV per atom and volumes by 1.7% on average. Its competing phases and elements may have used any of our builds. Put on one zero, their energies agreed within 0.13 meV per atom in nine of ten, but about one magnetic run in fifty ended in another state."}}, "run_times": {"relaxation_and_ground_state": ["The learned potential PET-MAD, first guess at the structure, which DFT may not use (6 atoms): 13 s on 4 vCPUs (AMD EPYC).", "r²SCAN+rVV10 single point, 5 runs (6 atoms): from 6 s (192 k-points, light settings) to 13 s (560 k-points) on 4 vCPUs (AMD EPYC), summing to 49 s.", "r²SCAN+rVV10 relaxation, 2 runs (6 atoms): 7 s (243 k-points, 5 steps) and 14 s (560 k-points, 4 steps) on 16 vCPUs (AMD EPYC).", "r²SCAN+rVV10 single point with band energies (6 atoms, 320 k-points, bands at 249 k-points): 12 s on 16 vCPUs (AMD EPYC).", "Together these used 13 vCPU-minutes."]}}